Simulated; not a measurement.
{"formula": "CaBe(PO4)F", "space_group": "P2_1/c", "property": "refractive index and optical absorption", "method": {"name": "r²SCAN by independent particles, moved to HSE06's gap, without excitons, local fields, phonons or spin–orbit coupling", "program": "dft", "known_error": "In our tests on 54 crystals with direct gaps over 1.2 eV, it missed the refractive index measured below the gap by 3% on average, while Abbe numbers were about a quarter too high, and absorption near the edge was often only half the measured."}, "notes": ["The onsets share the error of HSE06's gap. In our tests on 19 crystals other than halides to which it gave over 6 eV, HSE06 missed the measured gap, mostly an edge of absorption, by 0.65 eV on average, and was usually too narrow.", "The remaining notes are on the crystal's structure and ground state.", "The gap in r²SCAN is typically 20 to 30% too narrow, by our tests."], "structure": {"cell": {"a": 4.741, "b": 7.668, "c": 9.728, "beta": 91.18}, "sites": [["Ca", "4e", 0.0041, 0.1113, 0.1704], ["Be", "4e", 0.4552, 0.0864, 0.6618], ["P", "4e", 0.4757, 0.7293, 0.5813], ["O", "4e", 0.2464, 0.601, 0.5395], ["O", "4e", 0.3179, 0.1546, 0.8067], ["O", "4e", 0.3394, 0.6079, 0.1464], ["O", "4e", 0.348, 0.2178, 0.5434], ["F", "4e", 0.2158, 0.5937, 0.8255]], "relaxed_in": "r²SCAN", "starting_structure": "a calculated one from the Materials Project"}, "values": {"refractive_index_at_long_wavelengths": 1.59, "electronic_permittivity": 2.52, "refractive_index_at_589_nm": 1.6, "birefringence_at_long_wavelengths": 0.009, "birefringence_at_589_nm": 0.01, "abbe_number": 91, "onset_of_direct_absorption_at_1_per_μm_eV": 8.85, "onset_above_band_gap_eV": 0.71, "onset_of_direct_absorption_at_10_per_μm_eV": 9.51, "direct_absorption_at_589_nm_per_μm": 0, "efficiency_of_an_ideal_solar_cell_0.5_μm_thick_by_direct_absorption_percent": 0.0}, "measured": ["Measured: refractive index 1.556 (herderite, at 589 nm, least principal value).", "Measured: refractive index 1.578 (herderite, at 589 nm, middle principal value)."], "ground_state": {"method": "r²SCAN", "program": "dft", "energy_above_hull_meV_per_atom": 0, "magnetic_order": "none"}, "notes_on_the_results": {"notes": ["Every transition is moved up by 1.21 eV, which makes the least direct gap 8.31 eV, as in HSE06. The band gap in HSE06 is 8.14 eV, and without phonons nothing is absorbed between the two.", "The transition across r²SCAN's least direct gap, at Γ, is weak: its Kane energy 2|p|²/m is 0.17 eV, as a mean over polarisations. That is summed over the 2 transitions within about 0.03 eV of the lowest. The first transition at that point whose mean Kane energy is 1 eV or more lies 1.09 eV higher.", "Direct absorption that is under 1 per μm, but can still matter in a thick piece, begins at the least direct gap of 8.31 eV.", "Some polarisation reaches 1 per μm at 8.62 eV, and at 9.01 eV all of them do, a spread of 0.39 eV. The first polarisation lies at 22° from c and the last at 10° from a, 57° apart.", "Up to 15 eV, the mean ε₂, smoothed, has peaks of 3.2 at 11.4 eV and 3.1 at 13.0 eV."]}, "run_times": {"this_property": ["HSE06 single point with band energies (32 atoms, 16 k-points, bands at 5 k-points): 33 s on 16 vCPUs (AMD EPYC).", "r²SCAN single point with independent-particle optics, 2 runs (32 atoms, 54 k-points): 14 s (1 k-point for the optics, 84 empty bands) and 4.8 min (113 empty bands) on 16 vCPUs (AMD EPYC).", "Together these used 90 vCPU-minutes."]}}